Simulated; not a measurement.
{"formula": "K4CaPu3O12", "space_group": "Im-3m", "property": "effective masses", "method": {"name": "r²SCAN without spin–orbit coupling or phonons, as the bare bands' conductivity masses, averaged over each edge's carriers at 300 K", "program": "The DFT code and BoltzTraP2 26.3.1", "known_error": "We have no test on magnets or on bands as narrow as its electrons', whose masses depend strongly on the functional, and whose real carriers often hop as small polarons."}, "notes": ["The distance to the next band is the least at one k-point, among the states within 0.1 eV of the edge.", "A density-of-states mass is that of one band with both spins which would hold as many carriers.", "The moments are held in their order, which a real crystal may have lost at 300 K. Another order, even of nearly the same energy, can halve or double a heavy mass.", "The calculated cell is nearly 4 copies of a smaller one. That folds the bands, so the next band can be the same one, brought from another wavevector.", "In reality an actinide's 5f bands are much changed by spin–orbit coupling and by correlation, which are left out, so the figures for any edge that is made of them are only a rough guide.", "The remaining notes are on the crystal's structure and ground state.", "A partly filled 5f shell has several states in r²SCAN, and a calculation can end in one that is up to 0.1 eV per atom above the lowest, with another gap and another ranking of the magnetic orders.", "r²SCAN puts the filled 5f levels of plutonium too high and the empty ones too low, so the real gap may be much wider than r²SCAN's, as it was by 1.5 to 2 eV in our tests of three dioxides.", "The ground state's two gaps alone don't show whether spin–orbit coupling has inverted the bands.", "With spin–orbit coupling a gap in r²SCAN is usually too narrow, unless the bands are inverted, so it needn't be nearer the real one than the gap without.", "r²SCAN can choose the wrong magnetic order, or give one to a crystal that really has none."], "caution": "Some of these results are doubtful; see the notes after them.", "structure": {"cell": {"a": 8.507}, "sites": [["K", "8c", 0.25, 0.25, 0.25], ["Ca", "2a", 0, 0, 0], ["Pu", "6b", 0, 0.5, 0.5], ["O", "12d", 0.25, 0, 0.5], ["O", "12e", 0.2749, 0, 0]], "relaxed_in": "r²SCAN", "starting_structure": "a calculated one from the Alexandria database"}, "values": {"electron_mass_mₑ": 3.2, "electron_density_of_states_mass_mₑ": 9.6, "effective_density_of_conduction_states_at_300_K_per_cm3": 7.5e+20, "distance_to_the_next_conduction_band_of_its_spin_eV": 0.0, "distance_to_the_conduction_bottom_of_the_other_spin_eV": 1.06, "hole_mass_mₑ": 1.3, "hole_density_of_states_mass_mₑ": 1.2, "effective_density_of_valence_states_at_300_K_per_cm3": 3.4e+19, "distance_to_the_next_valence_band_of_its_spin_eV": 0.26, "distance_to_the_valence_top_of_the_other_spin_eV": 1.37}, "ground_state": {"method": "r²SCAN", "program": "dft", "energy_above_hull_meV_per_atom": 0, "magnetic_order": "ferromagnetic"}, "notes_on_the_results": {"notes": ["Spin–orbit coupling, which is left out, takes much of r²SCAN's gap, so the real masses may be far from these, and even several times lighter.", "The gap of these bands, 0.41 eV, is well under HSE06's, 2.10, so their edges may be other states than the real ones, or have other shapes.", "The remaining notes are on the crystal's structure and ground state.", "The ground state's moments on plutonium are the spins alone, without the orbital moments that spin–orbit coupling brings. The real moments on plutonium, and their order, may be quite different, or they may vanish."]}, "run_times": {"this_property": ["r²SCAN single point with band energies, 7 runs (20 atoms, 256 k-points, spin-polarised): from 14 s (bands at 1 k-point) to 1.8 min (bands at 320 k-points) on 16 vCPUs, summing to 6.4 min.", "BoltzTraP2, band interpolation and Boltzmann transport (20 atoms, 9 bands, 398 irreducible k-points): 10 s on 4 vCPUs (AMD EPYC).", "Together these used 1.7 vCPU-hours."]}}